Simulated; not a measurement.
{"formula": "Sc4PBr6", "space_group": "Pbam", "property": "relaxed structure and formation energy", "method": {"name": "r²SCAN+rVV10", "program": "dft"}, "notes": ["A learned potential took the relaxation's first steps, and DFT finished it. No distortion of lower symmetry was looked for, except any that an order of spins or orbitals brings, so the crystal may be unstable against one.", "The hull is built from a list of measured and predicted phases of these elements, in the same method. Most of those were relaxed by a learned potential and then loosely by DFT, which in a few left the potential's cell as it was.", "In our tests the cohesive energies of 22 transition metals missed by 0.4 eV per atom on average, and a compound carries its elements' errors in proportion.", "The states at the Fermi level are averaged over about 0.1 eV.", "A label such as Sc1 counts that element's sites, in the structure's order.", "Our list of phases has no other structure of this formula, so none was compared."], "structure": {"cell": {"a": 12.361, "b": 12.998, "c": 3.776}, "sites": [["Sc", "4g", 0.1233, 0.1515, 0], ["Sc", "4h", 0.1096, 0.9193, 0.5], ["P", "2a", 0, 0, 0], ["Br", "4g", 0.2433, 0.8273, 0], ["Br", "4h", 0.0114, 0.2586, 0.5], ["Br", "4h", 0.2396, 0.5764, 0.5]], "relaxed_in": "r²SCAN+rVV10", "before_relaxation": {"source": "a guess, made by putting other elements into another crystal's structure, and relaxing or resizing it with learned potentials", "space_group": "Pbam", "cell": {"a": 12.567, "b": 13.047, "c": 3.797}, "sites": [["Sc", "4g", 0.127, 0.1474, 0], ["Sc", "4h", 0.1054, 0.9149, 0.5], ["P", "2a", 0, 0, 0], ["Br", "4g", 0.231, 0.8176, 0], ["Br", "4h", 0.0219, 0.2576, 0.5], ["Br", "4h", 0.2418, 0.5676, 0.5]]}}, "values": {"formation_energy_eV_per_atom": -1.846, "energy_above_hull_meV_per_atom": 0, "cohesive_energy_eV_per_atom": 4.51, "band_gap_eV": 0.0, "states_at_fermi_level_per_eV_per_atom": 0.23, "unenhanced_sommerfeld_coefficient_mJ_per_K2_per_mol_of_atoms": 0.55, "density_g_per_cm3": 3.78, "volume_Å3_per_atom": 27.58, "magnetic_order": "none", "dimensions_of_bonding": 3, "is_polar": false, "nearest_neighbours_Å": {"Sc–P": 2.49, "Sc–Br": 2.72}, "neighbours": {"Sc1": "1 P at 2.49 Å and 5 Br (4 at 2.72 and 1 at 2.82 Å) [ScPBr₅ octahedron, angles 83 to 96°]", "Sc2": "2 P at 2.55 Å, 4 Br (1 at 2.75, 1 at 2.76 and 2 at 2.78 Å) and 1 Sc at 3.43 Å [ScP₂Br₄ octahedron, angles 85 to 96°]", "P": "6 Sc (2 at 2.49 and 4 at 2.55 Å)", "Br1": "3 Sc (2 at 2.78 and 1 at 2.82 Å)", "Br2": "3 Sc (2 at 2.72 and 1 at 2.75 Å)", "Br3": "3 Sc (2 at 2.72 and 1 at 2.76 Å)"}, "lowest_mixture_of_other_formulas": [{"formula": "Sc7PBr12", "space_group": "R-3", "share_of_atoms": 0.727, "formation_energy_eV_per_atom": -1.833, "structure_is_by_analogy": true}, {"formula": "Sc2PBr2", "space_group": "R-3m", "share_of_atoms": 0.273, "formation_energy_eV_per_atom": -1.879, "structure_is_from": "Alexandria"}], "energy_above_that_mixture_meV_per_atom": 0}, "notes_on_the_results": {"notes": ["Through its 1 P and 5 Br, Sc1 shares edges with 6 Sc, and corners with 3 Sc (Sc–P/Br–Sc 134 to 180°). Through its 2 P and 4 Br, Sc2 shares edges with 7 Sc, and corners with 4 Sc (Sc–P/Br–Sc 134 to 180°).", "The formation energy is relative to hcp Sc (ferromagnetic in r²SCAN+rVV10, unlike the real metal; the moments lower that metal by about 40 meV per Sc atom), black P (measured enthalpies usually start from red P or else from white P, which lies higher) and solid Br₂.", "No lower state came from starting with parallel or opposed spins."], "on_the_method": {"known_error": "On compounds with a large volume per atom in our tests, it missed measured formation enthalpies by 0.06 eV per atom and volumes by 1.7% on average. Its competing phases and elements may have used any of our builds. Put on one zero, their energies agreed within 0.13 meV per atom in nine of ten, but about one magnetic run in fifty ended in another state."}}, "run_times": {"relaxation_and_ground_state": ["The learned potential PET-MAD, first guess at the structure, which DFT may not use (22 atoms): 16 s on 4 vCPUs (AMD EPYC).", "r²SCAN+rVV10 single point, 10 runs: from 10 s (22 atoms, 32 k-points, spin-polarised, light settings) to 38 s (44 atoms, 16 k-points, spin-polarised, light settings) on 16 vCPUs, summing to 3.0 min.", "r²SCAN+rVV10 single point (22 atoms, 32 k-points, light settings): 19 s on 4 vCPUs (Intel Xeon).", "r²SCAN+rVV10 relaxation (22 atoms, 56 k-points, 6 steps): 24 s on 16 vCPUs (AMD EPYC).", "r²SCAN+rVV10 single point with band energies (22 atoms, 108 k-points, bands at 94 k-points): 29 s on 16 vCPUs (AMD EPYC).", "Together these used 65 vCPU-minutes."]}}